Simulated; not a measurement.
{"material": "amorphous Sb₅₀As₁₇Se₂₄S₉", "nominal_atomic_percent": {"As": 17.0, "S": 9.0, "Sb": 50.0, "Se": 24.0}, "how_its_cells_were_made": "A learned potential (a NEP) cooled 6 melts of about 100 atoms (starting temperature 1200 K) at 0.7 K/ps, under 0.3 GPa, and another, PET-MAD, annealed them. VASP, in r²SCAN+rVV10 without spin, then relaxed each glass's atoms and volume at 0 K. The melts were cooled under a load, which was chosen to bring six trial glasses near their measured densities. So fast a quench leaves more disorder than a real glass has, and the composition may really crystallise or unmix.", "cell": "Number 2 of 6. One cell's values scatter about the glass's.", "atoms_in_the_cell": {"As": 17, "S": 9, "Sb": 51, "Se": 24}, "structure": {"method": "A learned potential's quench, last relaxed in r²SCAN+rVV10 by our DFT code.", "cubic_cell_side_angstrom": 14.331, "positions_angstrom": {"As": [[8.37, 13.51, 5.28], [7.43, 8.71, 0.7], [11.07, 6.89, 10.92], [2.99, 8.38, 14.27], [6.28, 14.23, 6.34], [8.76, 6.56, 10.08], [4.03, 13.95, 1.26], [8.52, 8.46, 8.56], [12.18, 5.58, 9.14], [12.43, 7.77, 8.02], [3.44, 6.16, 0.8], [9.78, 1.18, 5.47], [10.52, 11.86, 12.03], [12.42, 13.57, 0.49], [10.25, 7.91, 6.9], [3.9, 8.98, 3.54], [13.16, 1.91, 3.5]], "S": [[4.44, 11.21, 12.6], [12.63, 2.74, 6.99], [2.87, 2.67, 14.17], [0.31, 6.96, 2.43], [9.18, 0.92, 13.04], [8.07, 5.26, 13.31], [13.17, 12.09, 9.4], [1.66, 10.5, 7.56], [6.82, 0.14, 10.41]], "Sb": [[13.53, 10.77, 7.03], [6.18, 0.18, 14.14], [4.23, 13.86, 11.52], [2.8, 7.73, 5.6], [13.45, 12.7, 12.47], [7.55, 14.24, 2.76], [14.1, 2.92, 8.98], [10.23, 0.01, 11.01], [7.99, 11.16, 11.32], [1.83, 10.79, 10.01], [3.64, 11.43, 4.71], [7.86, 10.27, 4.55], [12.27, 4.37, 2.67], [4.67, 10.09, 10.3], [10.54, 4.86, 12.64], [5.42, 6.07, 2.6], [4.76, 8.6, 7.46], [13.13, 11.51, 2.05], [8.55, 6.24, 1.18], [6.83, 11.71, 13.89], [4.19, 5.3, 5.09], [7.23, 2.06, 11.96], [7.71, 1.15, 8.28], [3.03, 1.57, 3.66], [12.27, 2.38, 13.83], [10.74, 0.98, 2.88], [5.51, 12.14, 2.58], [10.93, 9.05, 13.43], [14.3, 1.04, 1.18], [5.84, 3.19, 7.57], [8.23, 8.52, 12.46], [2.98, 1.29, 8.09], [9.69, 9.86, 1.65], [1.74, 4.07, 4.31], [13.62, 6.83, 5.74], [1.57, 9.06, 2.15], [1.25, 4.82, 1.56], [9.78, 4.68, 8.35], [10.43, 10.42, 6.0], [5.88, 11.07, 6.56], [13.6, 13.38, 5.59], [3.68, 6.24, 9.65], [0.64, 7.89, 12.95], [11.25, 10.67, 9.72], [4.6, 4.32, 13.55], [2.47, 12.0, 0.24], [8.04, 3.51, 5.55], [1.61, 2.76, 12.0], [5.97, 1.82, 4.31], [11.69, 0.46, 7.35], [6.97, 6.84, 6.99]], "Se": [[5.99, 4.9, 9.56], [11.46, 5.75, 4.73], [11.64, 12.74, 3.95], [7.63, 7.7, 4.6], [0.97, 8.25, 10.42], [11.09, 6.75, 0.44], [1.91, 3.83, 7.8], [9.7, 3.15, 10.44], [9.18, 12.29, 0.97], [3.91, 2.11, 10.78], [13.58, 4.36, 12.94], [14.11, 10.29, 13.71], [3.81, 12.93, 9.11], [4.86, 7.7, 11.43], [1.63, 13.79, 12.84], [1.07, 12.64, 2.63], [9.85, 3.53, 2.33], [2.41, 5.26, 11.81], [5.68, 3.61, 1.67], [2.39, 0.14, 5.66], [12.64, 0.96, 11.57], [13.8, 9.25, 4.71], [0.68, 0.44, 8.97], [9.65, 11.94, 8.0]]}}, "density": {"method": "The volume that VASP's r²SCAN+rVV10 gave after the learned potential's quench.", "known_error": "It was about 4% under the measured density in 32 chalcogenide glasses and films.", "g_per_cm3": 5.45}, "thermal_conductivity": {"method": "Calculated by the harmonic theory of Allen and Feldman, in r²SCAN+rVV10 without spin, by our plane-wave PAW DFT code. That relaxed the cell's atoms again at its volume, to 0.003 eV/Å, and found its force constants by perturbation theory, at 300 eV and Γ. They were interpolated to 4×4×4 wavevectors. The long-ranged forces of the Born charges are left out in this cell, where the filled and empty levels at that k-point, which may be a defect's, lie within 0.5 eV, and the levels there are smeared by 0.05 eV. A mode's diffusivity sums its couplings to the others by the heat flux, and we gave that sum's delta function a Gaussian's standard deviation of 0.35 meV, which is four spacings of the lower half of the modes. The modes have Bose–Einstein statistics, and the structure is frozen at every temperature. Anharmonicity, the long free paths of sound waves, any electrons' heat and a film's interfaces are left out.", "known_error": "It usually reads low, and it failed its check on changes. For about 35 chalcogenide glasses and films at room temperature, it gave a median of about 0.75 of the measured value, and 0.6 to 1.15 for eight in ten. Most bulk selenides read about 0.7, as did Ge₂Sb₂Te₅, the best-measured film, while one laboratory's films and two Te-rich glasses mostly read high. It followed the changes among bulk Ge–Ga–Se glasses, but among like tellurides it did worse than assuming none. Other temperatures are unchecked, and many such glasses soften or crystallise below 600 K.", "at_300_k_w_per_m_k": 0.184, "along_x_y_and_z_at_300_k_w_per_m_k": [0.171, 0.205, 0.175], "by_temperature_w_per_m_k": {"100 K": 0.169, "150 K": 0.177, "200 K": 0.181, "250 K": 0.183, "300 K": 0.184, "400 K": 0.185, "500 K": 0.185, "600 K": 0.185}}, "run_times": ["r²SCAN+rVV10 relaxation, perturbation theory and Allen–Feldman sums in our DFT code (101 atoms): 840 s on 16 vCPUs (AMD EPYC)."]}